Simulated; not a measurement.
{"fragment": "CH3CHI", "formula": "C2H4I", "covered_by": "CH2CHCH2*, 3 in the cell, or 2.9 a nm²", "face": "Ir(111)", "about": "Part of a network of reactions for the thermal atomic layer deposition of Ir on itself. The slab was cut from the crystal at rev-vdW-DF2's lattice (a = 3.859 Å), and is 11.1 Å thick, with its lowest 67% of atoms held. In rev-vdW-DF2's tests of this slab with Cl, CO and an adatom, a finer k-mesh than the energies' moved an energy of adsorption by up to 0.02 eV (1.0%), a wider cell (where the site was the same) by 0.05 eV (2.3%), and more held layers by 0.06 eV (2.9%), where the percentages are of those energies' mean size.", "method": "Plane-wave PAW DFT in our DFT code. rev-vdW-DF2 made the structures and vibrations, from starts that learned potentials proposed, and r²SCAN+rVV10, optB88-vdW and RPBE are single points on those structures. optB88-vdW is close kin to rev-vdW-DF2, so their agreement shows little. RPBE has no dispersion, so it binds large fragments too weakly, to the slab and to each other. A star marks what is adsorbed. Energies are electronic, with no zero-point energy unless they say so. PET-MAD ran with D3 dispersion. The slab is Ir96, with its lowest 64 atoms held, in a cell of 1.03 nm² by 27.5 Å, with a dipole correction. Its k-mesh is 2×2 shifted for structures and 3×3 shifted for energies, which are extrapolated from a Gaussian smearing of 0.2 eV. Each energy had a search for lower electronic states. rev-vdW-DF2's also tested for a magnet, and the other methods have spin only where it found one. In a bond or a structure the slab's atoms are marked (s) and the layer's (l), and z is from the slab's highest atom under the layer alone. Atoms count as bonded within 1.22 times the sum of their covalent radii plus 0.1 Å, and hollows of different stacking aren't told apart. Wavenumbers are with the slab held still, so by the reduced mass the stretch of a bond to one of its atoms is too low, by up to about half where that atom is much the lighter. The layer is held still too, so the stretch of a heavy atom's bond to one of its light atoms can be several times too low. The layer's copies are spectators, and whatever the equation names is added to them. Every structure has that same count, which stay whole on the slab but are arranged anew, and its energy is taken against the layer alone, as its own search arranged it, which needn't be the lowest way. What is added can squeeze the spectators into the rest of a small cell, which can cost more than on a wide face at this coverage. Only a metal atom that is added, bare or in a complex, may bond to spectators, and not if one of its ligands is their like. Any other bond to one counts as another species, and so as another step. Whether such a layer would form, or last at a process's temperature, isn't tested here.", "the_layer_alone_in_rev-vdW-DF2": {"copies_by_their_bonds": {"C to 1 Ir (×3)": 3}}, "known_errors": ["Against 9 binding energies of H, O and small molecules on Ru, Rh and Ir, derived from measurements, the mean absolute error was 0.33 eV (29% of the mean size) in rev-vdW-DF2, 0.49 (43%) in r²SCAN+rVV10, 0.33 (29%) in optB88-vdW and 0.29 (25%) in RPBE. In rev-vdW-DF2, all of them were too strong. RPBE's error is mostly that of NH₃ and two alkanes, which it binds too weakly or not at all. In rev-vdW-DF2, 7 differences between them of over 0.2 eV (0.61 on average) were 25% off, and 100% had the right sign. So rev-vdW-DF2 missed our pass mark (0.2 eV and 25%, with differences under 50% off and 85% right in sign). Trends between faces are barely tested. No measured case had a halogen, a precursor or a large ligand, or was on Mo or a compound.", "That check is of clean faces. Among spectators only two values were checked, water's binding among O on Ru and CO's barrier to burning among O on Rh (with 0.44 of a layer, against the measured 0.5), and the mean absolute error was 0.18 eV (20% of the mean size) in rev-vdW-DF2, 0.33 (37%) in r²SCAN+rVV10, 0.18 (21%) in optB88-vdW and 0.27 (30%) in RPBE. These are too few for a pass.", "A lower arrangement may exist. A fragment that is no step's reactant has seldom had such a start.", "Of 161 random states and tops on covered faces, a search twice as long from another seed found one lower by over 0.1 eV for 29 (18%), by 1.12 eV at most, and only a higher one for 25. It found one for 1 of the 2 that had none.", "In 14 random cases with no spin in the narrower cells, VASP's r²SCAN+rVV10 gave the saddles' heights over their two ends within 0.008 eV of this program's on average (1.0% of their mean size), and 0.04 eV at worst."], "search": "The learned potential PET-MAD relaxed 56 starts, and then 48 changes to the lowest. Some were set aside, as it broke up (32 starts); it bonded to a spectator (5 starts); a spectator broke up (3 starts). Another learned potential relaxed the lowest again. DFT relaxed 5 of the proposed structures.", "reaction": "2 CH4(g) + HI(g) → CH3CHI* + 2.5 H2(g)", "its_energy_eV": {"covered": {"rev-vdW-DF2": 0.8, "r²SCAN+rVV10": 0.76, "optB88-vdW": 0.84, "RPBE": 2.9, "range": "2.14 eV, 162% of their mean size (0.08 eV without RPBE)", "signs": "agree"}}, "in_rev-vdW-DF2": {"bonded": "C to 1 Ir; I to 1 Ir", "bonds_to_the_slab_Å": {"C5–Ir(s)": [2.04], "I7–Ir(s)": [2.68]}, "own_bonds_Å": {"C1–H2": 1.1, "C1–H3": 1.1, "C1–H4": 1.1, "C1–C5": 1.51, "C5–H6": 1.1, "C5–I7": 2.29}, "bader_charge_e": -0.03, "bader_charges_e": {"C1": 0.03, "H2": -0.01, "H3": 0.01, "H4": 0.01, "C5": -0.2, "H6": 0.03, "I7": 0.1}, "work_function_eV": {"the_layer_alone": 4.14, "with_it": 4.18}, "wavenumbers_cm-1": "50 99 111 145 223 282 300 384 484 929 964 1027 1046 1201 1338 1409 1424 2922 2974 2993 3016", "to_the_nearest_spectators_Å": ["I7–H(l) 2.66", "I7–H(l) 2.92", "I7–H(l) 3.12"], "structure_Å": "C1 0.00 0.00 2.87; H2 -0.26 0.04 3.94; H3 0.55 0.92 2.61; H4 0.67 -0.85 2.71; C5 -1.22 -0.17 2.00; H6 -1.92 -0.92 2.40; I7 -2.48 1.68 2.47; Ir(s) -1.14 -0.25 -0.05; Ir(s) -2.52 2.09 -0.18; H(l) -4.70 3.09 2.08; H(l) -1.02 4.21 2.47; H(l) -5.34 0.44 2.36"}, "notes": ["On the clean face it relaxed to CH3CH* + I*."], "run_times": ["a search for a fragment's layers with the learned potential PET-MAD (152 atoms): 3,305 s on 16 vCPUs (AMD EPYC).", "anneals by molecular dynamics, and relaxations with a learned potential, and not DFT (120 atoms): 92 s on one shared H100.", "relaxations with a learned potential, and not DFT, 2 runs (120 to 127 atoms): 1 to 2 s each on one shared H100.", "rev-vdW-DF2 relaxation of a slab in our DFT code, 10 runs (120 to 127 atoms): 122 to 494 s each on 16 vCPUs (AMD EPYC, Intel Xeon).", "rev-vdW-DF2 single point on a slab in our DFT code, with a search for lower electronic states, 4 runs (120 to 127 atoms): 62 to 471 s each on 16 vCPUs (AMD EPYC).", "a search for a fragment's poses with the learned potential PET-MAD (103 atoms): 550 s on 16 vCPUs (AMD EPYC).", "a search for a fragment's poses among spectators with the learned potential PET-MAD (127 atoms): 480 s on 16 vCPUs (Intel Xeon).", "r²SCAN+rVV10 single point on a slab in our DFT code, with a search for lower electronic states, 2 runs (120 to 127 atoms): 332 to 472 s each on 16 vCPUs (AMD EPYC, Intel Xeon).", "optB88-vdW single point on a slab in our DFT code, with a search for lower electronic states, 2 runs (120 to 127 atoms): 81 to 89 s each on 16 vCPUs (AMD EPYC).", "RPBE single point on a slab in our DFT code, with a search for lower electronic states, 2 runs (120 to 127 atoms): 82 to 95 s each on 16 vCPUs (AMD EPYC, Intel Xeon).", "rev-vdW-DF2 force constants of an adsorbate by finite differences in our DFT code, 2 runs (127 atoms): 370 to 628 s each on 16 vCPUs (AMD EPYC)."]}